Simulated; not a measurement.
{"formula": "NaEuAsS4", "space_group": "Ama2", "property": "altermagnetism and spin splitting", "method": {"name": "r²SCAN", "program": "dft", "known_error": "Its classing of a given order agreed with a second analysis for all 137 antiferromagnets in our tests, so it is as sure as the calculated order and structure."}, "notes": ["The remaining notes are on the crystal's structure and ground state.", "r²SCAN can make the volume of a compound of divalent Eu 5% too small.", "r²SCAN puts europium's filled 4f states too high, so the real gap may be much wider than r²SCAN's.", "r²SCAN can choose the wrong magnetic order, or give one to a crystal that really has none."], "caution": "Some of these results are doubtful; see the notes after them.", "structure": {"cell": {"a": 9.979, "b": 9.964, "c": 6.784}, "sites": [["Na", "4b", 0.25, 0.1871, 0], ["Eu", "4a", 0, 0, 0.449], ["As", "4b", 0.25, 0.2836, 0.4741], ["S", "4b", 0.25, 0.0892, 0.6277], ["S", "4b", 0.25, 0.4353, 0.7102], ["S", "8c", 0.0688, 0.2847, 0.2927]], "relaxed_in": "r²SCAN", "starting_structure": "a measured one from the Crystallography Open Database"}, "values": {"is_altermagnet": false, "largest_spin_moment_within_a_sphere_μB": 6.77, "best_other_order_less_best_altermagnet_meV_per_magnetic_atom": -0.9}, "ground_state": {"method": "r²SCAN", "program": "dft", "energy_above_hull_meV_per_atom": 14, "magnetic_order": "antiferromagnetic"}, "notes_on_the_results": {"notes": ["In the calculated order, spins are parallel out to 4.99 Å, and opposed in all of the Eu–Eu pairs at 6.03 Å and in none at 6.78 Å. The real crystal's pattern can be another.", "It isn't an altermagnet, since a translation takes one spin's atoms to the other's, which makes the two spins' bands the same at every k-point. Of the orders that were searched, the best altermagnet lies within 1 meV per Eu of it, which is too close to rank. That compares the best order of each sort on the structure and k-points of the search's rougher runs, and so leaves out what each gains by relaxing."]}}